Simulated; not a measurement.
{"material": "Ni₃Si on 4H-SiC(000-1)", "family": "contacts to silicon carbide", "design": {"semiconductor": "4H-SiC", "face": "(000-1)", "contact": "Ni3Si"}, "name": "Ni₃Si on 4H-SiC(000-1)", "semiconductor": "4H-SiC", "semiconductor_face": "(000-1)", "contact": "Ni3Si", "contact_structure": "Cu₃Au type", "contact_space_group": "Pm-3m", "spin": "none, so any magnetic order is left out", "terminating_element": null, "segregated_element": null, "method": "Periodic cells of alternating semiconductor and contact, each with two interfaces and its own orientation of the contact, which takes the strain. The learned potential PET-MAD chose each cell's endings and arrangement. Our DFT code then relaxed all but the semiconductor's middle in r²SCAN (PAW, 480 eV). A barrier joins r²SCAN's Fermi level to the bulk's HSE06 band edges through the electrostatic potential in that middle, with spin–orbit coupling in the valence edge. It is the named face's, and the interface energy is the mean of that face's and the opposite one's. The interface energy is against the bulk semiconductor and the strained contact, whose strain energy is the learned potential's, at the chemical potentials given, which are in the middle of any range that is left free, and against the pure element for any added atoms. That with no reservoir has each cell at the potentials that favour it least, of those that the two crystals allow. A relaxation has settled once its forces are under 0.12 eV/Å and the next step promises under 0.03 eV, or once they are under 0.35 eV/Å and two steps have gained under 0.03 eV.", "check_against_measurements": {"summary": "This method failed its comparison with measurements on such contacts. Against 8 published barriers of cleanly laid or reacted contacts on bare 6H-SiC, it was 0.39 eV off (root mean square), and 0.18 eV too high on average. Seven more, on oxygen-covered 3C-SiC, were 0.71 eV too low. Over all 15, the difference between two contacts was 0.51 eV off, which is worse than the 0.41 eV of predicting none, and had the right sign in only 12 of 23 pairs that differ by 0.2 eV or more. Most compounds, and interface energies, are unchecked. The calculated gaps are 0.11 to 0.14 eV under the measured ones in Hara's thesis (Kyoto University). So these values are this method's, and aren't known to be a real contact's.", "properties": {}}, "notes": ["with one cell, the barrier is that of the arrangement found, and another search could give a different one", "on this polar face the barrier is rough, as the potential's slope in the semiconductor's middle is followed in a straight line to the face", "every interface is clean and at 0 K; the search lets the outer 3 to 4 Å of each crystal mix, which for a reactive metal can take up most or all of the contact, as that may be only 11 Å thick", "the search is short and can miss the lowest arrangement, and the barriers have no image lowering or band bending", "the k-mesh is shifted to leave out the zone's centre, so states at a band's very edge aren't sampled; a negative barrier means that the Fermi level lies in the band, and its size is rough", "VASP supplied the band edges' small steps from the k-mesh to the true extrema, and the spin–orbit shift", "the search could add or remove outer atoms, so the element that meets the contact needn't be the one that usually ends this face"], "electron_barrier_eV": 1.26, "hole_barrier_eV": 1.88, "hse06_band_gap_eV": 3.14, "interface_energy_J_per_m2": 1.48, "interface_energy_with_no_reservoir_J_per_m2": 1.89, "values_are": "means over the cells", "cells_without_a_result": 0, "barrier_standard_error_eV": 0.27, "barrier_standard_error_is": "from the 0.27 eV by which such a contact's cells usually scatter", "chemical_potentials_against_the_elements_eV": {"Si": -0.36, "C": -0.36, "Ni": -0.46}, "cells": [{"contact_face": "(111)", "contact_strains_percent": [-4.1, -4.1], "area_angstrom2": 57.4, "formula": "C63Ni59Si91", "electron_barrier_eV": 1.26, "hole_barrier_eV": 1.88, "interface_energy_J_per_m2": 1.48, "rough_electron_barrier_at_the_opposite_face_eV": 1.7, "k_mesh": [4, 4, 1], "largest_force_eV_per_angstrom": 0.082, "relaxation_settled": true, "thickest_mixed_layer_angstrom": 0.7, "contact_atoms": 79, "contact_atoms_over_3.6_angstrom_from_the_semiconductors": 50, "structure_from_the_learned_potential": {"lattice_angstrom": [[6.152, 5.327, 0.0], [-7.689, 2.664, 0.0], [0.385, -0.323, 38.766]], "species": ["Si", "Si", "Ni", "Ni", "Ni", "Si", "Ni", "Ni", "Ni", "Ni", "Ni", "Ni", "Si", "Si", "Si", "Si", "Ni", "Ni", "Ni", "Ni", "Ni", "Ni", "Ni", "Ni", "Si", "Si", "Si", "Si", "Si", "Si", "Si", "C", "C", "C", "C", "C", "C", "C", "Si", "Si", "Si", "Si", "Si", "Si", "Si", "C", "C", "C", "C", "C", "C", "C", "Si", "Si", "Si", "Si", "Si", "Si", "Si", "C", "C", "C", "C", "C", "C", "C", "Si", "Si", "Si", "Si", "Si", "Si", "Si", "C", "C", "C", "C", "C", "C", "C", "Si", "Si", "Si", "Si", "Si", "Si", "Si", "C", "C", "C", "C", "C", "C", "C", "Si", "Si", "Si", "Si", "Si", "Si", "Si", "C", "C", "C", "C", "C", "C", "C", "Si", "Si", "Si", "Si", "Si", "Si", "Si", "C", "C", "C", "C", "C", "C", "C", "Si", "Si", "Si", "Si", "Si", "Si", "Si", "C", "C", "C", "C", "C", "C", "C", "Si", "Si", "Si", "Si", "Si", "Si", "Si", "C", "C", "C", "C", "C", "C", "C", "Si", "Si", "Si", "Si", "Si", "Si", "Si", "Ni", "Ni", "Ni", "Ni", "Ni", "Ni", "Si", "Ni", "Ni", "Si", "Ni", "Ni", "Ni", "Ni", "Ni", "Ni", "Ni", "Si", "Si", "Si", "Si", "Si", "Si", "Ni", "Ni", "Ni", "Ni", "Ni", "Ni", "Ni", "Ni", "Ni", "Si", "Si", "Si", "Ni", "Ni", "Ni", "Ni", "Ni", "Ni", "Ni", "Ni", "Ni", "Si", "Si", "Si", "Ni", "Ni", "Ni", "Ni", "Ni", "Ni", "Ni", "Ni", "Ni"], "cartesian_positions_angstrom": [[1.125, 6.676, -14.93], [-3.525, 5.819, -14.722], [-1.996, 4.015, -14.84], [1.86, 2.737, -14.891], [-4.283, 3.624, -14.854], [-0.44, 2.261, -14.747], [-6.579, 3.156, -14.828], [-1.21, 6.258, -14.808], [0.324, 4.471, -14.821], [4.939, 5.39, -14.776], [-2.788, 1.811, -14.795], [2.616, 4.904, -14.585], [-1.034, 4.808, -12.892], [-5.518, 4.25, -12.915], [-0.281, 7.206, -12.865], [3.608, 5.859, -12.768], [-1.78, 2.666, -12.71], [-3.289, 4.53, -12.67], [-4.231, 2.363, -12.703], [-2.477, 6.693, -12.673], [0.62, 3.134, -12.646], [-0.125, 0.895, -12.615], [1.079, 5.444, -12.505], [2.891, 3.755, -12.084], [-3.076, 5.341, -10.482], [-1.538, 2.656, -10.46], [-0.019, 0.027, -10.449], [-4.574, 2.658, -10.438], [1.488, 2.672, -10.421], [0.052, 5.322, -10.38], [3.054, 5.327, -10.314], [-1.524, 6.222, -9.821], [-6.138, 3.548, -9.809], [3.064, 3.535, -9.766], [-3.064, 3.566, -9.775], [-1.549, 0.891, -9.749], [-0.021, 3.551, -9.747], [1.55, 6.233, -9.708], [-1.537, 6.219, -7.9], [-6.148, 3.553, -7.897], [-3.072, 3.56, -7.885], [3.07, 3.547, -7.869], [-1.539, 0.892, -7.864], [-0.005, 3.553, -7.863], [1.539, 6.226, -7.834], [4.612, 4.436, -7.262], [-4.616, 4.438, -7.256], [-1.54, 4.45, -7.253], [0.004, 1.774, -7.254], [-0.009, 7.111, -7.254], [1.537, 4.44, -7.244], [-3.071, 1.788, -7.238], [0.003, 1.776, -5.356], [1.539, 4.44, -5.35], [-4.614, 4.439, -5.358], [4.614, 4.439, -5.359], [-3.072, 1.782, -5.348], [-1.538, 4.445, -5.357], [-0.005, 7.108, -5.356], [-6.152, 3.554, -4.721], [3.077, 3.551, -4.722], [-3.075, 3.556, -4.72], [-1.538, 6.218, -4.722], [-1.536, 0.888, -4.723], [-0.001, 3.552, -4.722], [1.536, 6.219, -4.722], [-6.152, 3.552, -2.832], [3.076, 3.552, -2.832], [-3.076, 3.552, -2.832], [-1.538, 6.215, -2.832], [-1.538, 0.888, -2.832], [0.0, 3.552, -2.832], [1.538, 6.215, -2.832], [-4.614, 2.664, -2.209], [-3.076, 5.327, -2.209], [-1.538, 2.664, -2.209], [0.0, 5.327, -2.209], [0.0, 0.0, -2.209], [1.538, 2.664, -2.209], [3.076, 5.327, -2.209], [-4.614, 2.664, -0.315], [-3.076, 5.327, -0.315], [-1.538, 2.664, -0.315], [0.0, 5.327, -0.315], [0.0, 0.0, -0.315], [1.538, 2.664, -0.315], [3.076, 5.327, -0.315], [-6.152, 3.552, 0.315], [3.076, 3.552, 0.315], [-3.076, 3.552, 0.315], [-1.538, 6.215, 0.315], [-1.538, 0.888, 0.315], [0.0, 3.552, 0.315], [1.538, 6.215, 0.315], [-6.152, 3.552, 2.203], [3.076, 3.552, 2.203], [-3.076, 3.552, 2.203], [-1.538, 6.215, 2.203], [-1.538, 0.888, 2.203], [0.0, 3.552, 2.203], [1.538, 6.215, 2.203], [0.0, 1.776, 2.826], [1.538, 4.44, 2.826], [-4.614, 4.44, 2.826], [4.614, 4.44, 2.826], [-3.076, 1.776, 2.826], [-1.538, 4.44, 2.826], [0.0, 7.103, 2.826], [0.004, 1.774, 4.719], [1.538, 4.442, 4.72], [-4.613, 4.435, 4.72], [4.612, 4.439, 4.717], [-3.076, 1.778, 4.72], [-1.54, 4.438, 4.722], [-0.003, 7.102, 4.72], [-6.149, 3.546, 5.36], [3.076, 3.546, 5.347], [-3.078, 3.55, 5.365], [-1.543, 6.214, 5.355], [-1.535, 0.889, 5.347], [0.001, 3.55, 5.351], [1.536, 6.223, 5.356], [-1.537, 0.889, 7.227], [3.078, 3.54, 7.227], [0.003, 3.546, 7.232], [-1.545, 6.213, 7.239], [1.534, 6.227, 7.242], [-6.146, 3.544, 7.248], [-3.08, 3.551, 7.257], [3.071, 5.32, 7.824], [-0.004, 5.325, 7.852], [1.543, 2.654, 7.86], [-0.003, -0.001, 7.867], [-1.537, 2.665, 7.869], [-3.076, 5.323, 7.892], [-4.611, 2.672, 7.93], [3.069, 5.31, 9.687], [-0.0, 5.319, 9.726], [1.551, 2.639, 9.746], [-0.016, 0.006, 9.756], [-1.527, 2.66, 9.759], [-3.072, 5.318, 9.796], [-4.611, 2.686, 9.864], [0.033, 3.549, 10.351], [-1.579, 0.882, 10.344], [1.537, 6.192, 10.342], [3.069, 3.55, 10.376], [-1.526, 6.219, 10.376], [-6.201, 3.551, 10.458], [-3.021, 3.558, 10.494], [0.288, 3.409, 12.207], [-1.935, 0.74, 12.199], [1.652, 6.051, 12.185], [-1.449, 6.248, 12.24], [3.059, 3.834, 12.266], [1.073, 1.02, 12.39], [-2.608, 3.602, 12.402], [-0.951, 2.204, 13.554], [-3.188, 5.522, 13.581], [-0.928, 4.646, 13.609], [0.255, 7.029, 13.589], [5.643, 5.152, 13.64], [-3.394, 1.906, 13.665], [-4.685, 3.822, 13.755], [1.445, 4.527, 13.742], [1.157, 1.521, 15.088], [4.248, 4.248, 15.434], [-0.38, 3.317, 15.678], [0.375, 5.546, 15.709], [-4.844, 2.45, 15.688], [2.701, 5.809, 15.695], [-1.129, 1.032, 15.707], [-4.25, 4.774, 15.784], [-1.957, 5.19, 15.823], [-2.598, 2.862, 15.732], [-0.98, 7.342, 15.75], [1.825, 3.659, 15.897], [1.455, 6.363, 17.742], [-3.164, 5.449, 17.892], [-0.101, 1.915, 17.688], [3.001, 4.546, 17.772], [-1.626, 3.694, 17.788], [-6.241, 2.822, 17.709], [2.179, 2.343, 17.836], [-2.404, 1.457, 17.769], [-0.835, 5.919, 17.844], [0.666, 4.143, 17.811], [-3.934, 3.262, 17.79], [5.29, 4.974, 17.692], [-5.209, 3.71, 19.848], [4.023, 5.487, 19.838], [-0.606, 4.601, 19.865], [-3.669, 1.926, 19.828], [-2.145, 6.396, 19.875], [0.933, 2.828, 19.853], [1.702, 5.053, 19.828], [-2.903, 4.154, 19.845], [0.171, 0.615, 19.767], [0.171, 6.833, 19.837], [3.246, 3.29, 19.876], [-1.367, 2.373, 19.828], [1.957, 3.705, 21.867], [-2.642, 2.798, 21.871], [-1.116, 7.256, 21.886], [-4.188, 4.581, 21.865], [-1.109, 1.021, 21.887], [0.419, 5.475, 21.881], [-4.947, 2.365, 21.873], [4.256, 4.127, 22.001], [-0.342, 3.246, 21.897], [1.186, 1.466, 21.867], [2.742, 5.894, 21.902], [-1.888, 5.03, 21.907]]}, "structure_relaxed_in_r2scan": {"lattice_angstrom": [[6.152, 5.327, 0.0], [-7.689, 2.664, 0.0], [0.447, -0.324, 38.788]], "species": ["Si", "Si", "Ni", "Ni", "Ni", "Si", "Ni", "Ni", "Ni", "Ni", "Ni", "Ni", "Si", "Si", "Si", "Si", "Ni", "Ni", "Ni", "Ni", "Ni", "Ni", "Ni", "Ni", "Si", "Si", "Si", "Si", "Si", "Si", "Si", "C", "C", "C", "C", "C", "C", "C", "Si", "Si", "Si", "Si", "Si", "Si", "Si", "C", "C", "C", "C", "C", "C", "C", "Si", "Si", "Si", "Si", "Si", "Si", "Si", "C", "C", "C", "C", "C", "C", "C", "Si", "Si", "Si", "Si", "Si", "Si", "Si", "C", "C", "C", "C", "C", "C", "C", "Si", "Si", "Si", "Si", "Si", "Si", "Si", "C", "C", "C", "C", "C", "C", "C", "Si", "Si", "Si", "Si", "Si", "Si", "Si", "C", "C", "C", "C", "C", "C", "C", "Si", "Si", "Si", "Si", "Si", "Si", "Si", "C", "C", "C", "C", "C", "C", "C", "Si", "Si", "Si", "Si", "Si", "Si", "Si", "C", "C", "C", "C", "C", "C", "C", "Si", "Si", "Si", "Si", "Si", "Si", "Si", "C", "C", "C", "C", "C", "C", "C", "Si", "Si", "Si", "Si", "Si", "Si", "Si", "Ni", "Ni", "Ni", "Ni", "Ni", "Ni", "Si", "Ni", "Ni", "Si", "Ni", "Ni", "Ni", "Ni", "Ni", "Ni", "Ni", "Si", "Si", "Si", "Si", "Si", "Si", "Ni", "Ni", "Ni", "Ni", "Ni", "Ni", "Ni", "Ni", "Ni", "Si", "Si", "Si", "Ni", "Ni", "Ni", "Ni", "Ni", "Ni", "Ni", "Ni", "Ni", "Si", "Si", "Si", "Ni", "Ni", "Ni", "Ni", "Ni", "Ni", "Ni", "Ni", "Ni"], "cartesian_positions_angstrom": [[1.089, 6.676, -14.922], [-3.552, 5.834, -14.727], [-2.027, 4.013, -14.85], [1.833, 2.749, -14.906], [-4.309, 3.634, -14.872], [-0.466, 2.257, -14.729], [-6.604, 3.159, -14.827], [-1.236, 6.26, -14.823], [0.294, 4.467, -14.853], [4.913, 5.394, -14.808], [-2.82, 1.819, -14.814], [2.579, 4.917, -14.597], [-1.046, 4.783, -12.933], [-5.539, 4.263, -12.946], [-0.308, 7.21, -12.848], [3.588, 5.852, -12.804], [-1.808, 2.651, -12.714], [-3.309, 4.531, -12.694], [-4.252, 2.368, -12.71], [-2.491, 6.675, -12.704], [0.613, 3.135, -12.595], [-0.147, 0.889, -12.626], [1.045, 5.436, -12.521], [2.88, 3.779, -12.119], [-3.069, 5.35, -10.477], [-1.517, 2.651, -10.462], [-0.001, 0.024, -10.456], [-4.559, 2.655, -10.436], [1.502, 2.683, -10.403], [0.069, 5.322, -10.378], [3.061, 5.317, -10.315], [-1.508, 6.22, -9.811], [-6.122, 3.552, -9.804], [3.078, 3.532, -9.739], [-3.048, 3.569, -9.779], [-1.538, 0.883, -9.756], [-0.013, 3.554, -9.729], [1.563, 6.234, -9.699], [-1.527, 6.215, -7.9], [-6.135, 3.55, -7.898], [-3.062, 3.561, -7.886], [3.079, 3.543, -7.854], [-1.533, 0.888, -7.871], [0.0, 3.551, -7.856], [1.55, 6.223, -7.833], [4.623, 4.436, -7.254], [-4.606, 4.434, -7.245], [-1.532, 4.448, -7.242], [0.013, 1.77, -7.251], [0.001, 7.108, -7.248], [1.544, 4.438, -7.231], [-3.061, 1.787, -7.234], [0.006, 1.774, -5.356], [1.542, 4.439, -5.346], [-4.611, 4.436, -5.353], [4.619, 4.438, -5.356], [-3.068, 1.782, -5.348], [-1.536, 4.444, -5.353], [-0.0, 7.107, -5.355], [-6.149, 3.552, -4.717], [3.08, 3.55, -4.718], [-3.072, 3.555, -4.715], [-1.534, 6.218, -4.718], [-1.533, 0.887, -4.719], [0.001, 3.551, -4.719], [1.54, 6.218, -4.719], [-6.152, 3.552, -2.832], [3.076, 3.552, -2.832], [-3.076, 3.552, -2.832], [-1.538, 6.215, -2.832], [-1.538, 0.888, -2.832], [0.0, 3.552, -2.832], [1.538, 6.215, -2.832], [-4.614, 2.664, -2.209], [-3.076, 5.327, -2.209], [-1.538, 2.664, -2.209], [0.0, 5.327, -2.209], [0.0, 0.0, -2.209], [1.538, 2.664, -2.209], [3.076, 5.327, -2.209], [-4.614, 2.664, -0.315], [-3.076, 5.327, -0.315], [-1.538, 2.664, -0.315], [0.0, 5.327, -0.315], [0.0, 0.0, -0.315], [1.538, 2.664, -0.315], [3.076, 5.327, -0.315], [-6.152, 3.552, 0.315], [3.076, 3.552, 0.315], [-3.076, 3.552, 0.315], [-1.538, 6.215, 0.315], [-1.538, 0.888, 0.315], [0.0, 3.552, 0.315], [1.538, 6.215, 0.315], [-6.152, 3.552, 2.203], [3.076, 3.552, 2.203], [-3.076, 3.552, 2.203], [-1.538, 6.215, 2.203], [-1.538, 0.888, 2.203], [0.0, 3.552, 2.203], [1.538, 6.215, 2.203], [0.0, 1.776, 2.826], [1.538, 4.44, 2.826], [-4.614, 4.44, 2.826], [4.614, 4.44, 2.826], [-3.076, 1.776, 2.826], [-1.538, 4.44, 2.826], [0.0, 7.103, 2.826], [0.002, 1.776, 4.719], [1.537, 4.443, 4.722], [-4.615, 4.437, 4.718], [4.612, 4.44, 4.717], [-3.078, 1.78, 4.72], [-1.542, 4.439, 4.722], [-0.004, 7.104, 4.719], [-6.151, 3.548, 5.356], [3.076, 3.547, 5.346], [-3.081, 3.553, 5.363], [-1.543, 6.215, 5.353], [-1.538, 0.892, 5.345], [-0.001, 3.552, 5.351], [1.533, 6.225, 5.354], [-1.54, 0.894, 7.227], [3.075, 3.543, 7.228], [-0.002, 3.553, 7.236], [-1.547, 6.217, 7.24], [1.53, 6.23, 7.243], [-6.15, 3.548, 7.248], [-3.083, 3.556, 7.257], [3.068, 5.324, 7.813], [-0.008, 5.332, 7.853], [1.538, 2.657, 7.854], [-0.008, 0.003, 7.861], [-1.542, 2.67, 7.865], [-3.078, 5.328, 7.888], [-4.615, 2.677, 7.923], [3.065, 5.315, 9.674], [-0.008, 5.329, 9.737], [1.544, 2.647, 9.742], [-0.02, 0.009, 9.753], [-1.538, 2.667, 9.758], [-3.077, 5.325, 9.799], [-4.624, 2.688, 9.864], [0.027, 3.556, 10.346], [-1.585, 0.887, 10.327], [1.536, 6.194, 10.337], [3.064, 3.559, 10.364], [-1.534, 6.228, 10.387], [-6.212, 3.558, 10.456], [-3.034, 3.564, 10.493], [0.271, 3.422, 12.193], [-1.929, 0.759, 12.176], [1.707, 6.065, 12.17], [-1.493, 6.258, 12.252], [3.042, 3.858, 12.246], [1.082, 1.018, 12.39], [-2.655, 3.618, 12.404], [-0.939, 2.2, 13.53], [-3.247, 5.543, 13.587], [-0.979, 4.618, 13.577], [0.256, 6.965, 13.596], [5.647, 5.185, 13.638], [-3.386, 1.912, 13.675], [-4.725, 3.791, 13.775], [1.405, 4.56, 13.712], [1.171, 1.47, 15.262], [4.266, 4.241, 15.474], [-0.356, 3.312, 15.661], [0.39, 5.531, 15.736], [-4.816, 2.436, 15.692], [2.706, 5.793, 15.65], [-1.124, 1.029, 15.717], [-4.233, 4.766, 15.781], [-1.949, 5.184, 15.824], [-2.585, 2.849, 15.74], [-0.963, 7.308, 15.748], [1.842, 3.656, 15.874], [1.456, 6.356, 17.757], [-3.159, 5.442, 17.897], [-0.096, 1.905, 17.703], [3.006, 4.539, 17.754], [-1.613, 3.676, 17.757], [-6.236, 2.81, 17.697], [2.184, 2.336, 17.827], [-2.411, 1.444, 17.764], [-0.837, 5.904, 17.854], [0.678, 4.136, 17.805], [-3.923, 3.257, 17.79], [5.296, 4.967, 17.694], [-5.195, 3.708, 19.865], [4.034, 5.489, 19.847], [-0.593, 4.599, 19.883], [-3.658, 1.93, 19.83], [-2.138, 6.402, 19.891], [0.945, 2.824, 19.852], [1.717, 5.057, 19.822], [-2.88, 4.159, 19.835], [0.184, 0.617, 19.761], [0.183, 6.839, 19.837], [3.262, 3.288, 19.869], [-1.352, 2.376, 19.815], [1.958, 3.696, 21.83], [-2.631, 2.794, 21.849], [-1.108, 7.254, 21.885], [-4.177, 4.578, 21.864], [-1.104, 1.018, 21.879], [0.429, 5.474, 21.886], [-4.935, 2.359, 21.895], [4.255, 4.12, 22.024], [-0.336, 3.238, 21.91], [1.191, 1.459, 21.891], [2.744, 5.889, 21.914], [-1.88, 5.029, 21.926]]}}], "notes_on_the_results": {"notes": ["the search could add or remove atoms at the chemical potentials given, as if from a reservoir, and the interface energy includes what that gained; had the two crystals been their only source, with pure elements left over, the same cells would give 1.89 J/m², or less if those elements reacted in turn"]}, "run_times": ["structure search with the learned potential PET-MAD, 2 runs (213 to 278 atoms): 1,529 to 1,603 s each on 16 vCPUs (AMD EPYC).", "r²SCAN relaxation in our DFT code (213 atoms): 212 s on 16 vCPUs (Intel Xeon).", "r²SCAN single point in our DFT code (213 atoms): 3,773 s on 16 vCPUs (Intel Xeon)."]}